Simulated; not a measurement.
{"formula": "K2ScAlO4", "space_group": "I-4", "property": "band gap", "method": {"name": "HSE06, without phonons or spin–orbit coupling, but for the values that name the coupling", "program": "dft", "known_error": "In our tests on crystals other than halides to which it gave 4 to 6 eV, HSE06 missed 14 measured band gaps by 0.4 eV on average, nearly always too narrow, and 28 edges of absorption by as much, either way."}, "structure": {"cell": {"a": 5.65, "c": 8.038}, "sites": [["K", "2a", 0, 0, 0], ["K", "2c", 0, 0.5, 0.25], ["Sc", "2b", 0, 0, 0.5], ["Al", "2d", 0, 0.5, 0.75], ["O", "8g", 0.1246, 0.2678, 0.6307]], "relaxed_in": "r²SCAN", "starting_structure": "a calculated one from the Alexandria database"}, "values": {"band_gap_eV": 5.45, "gap_type": "direct", "valence_top_at": "Γ", "conduction_bottom_at": "Γ", "least_direct_gap_eV": 5.45, "band_gap_with_spin_orbit_eV": 5.45}, "ground_state": {"method": "r²SCAN", "program": "dft", "energy_above_hull_meV_per_atom": 66, "band_gap_eV": 4.53, "magnetic_order": "none"}, "notes_on_the_results": {"notes": ["Spin–orbit coupling doesn't change the gap in r²SCAN on this structure, and so is taken not to change HSE06's."]}, "run_times": {"this_property": ["HSE06 single point (8 atoms, 4×4×4 k-mesh): 7 s on 16 vCPUs (Intel Xeon).", "r²SCAN+SOC single point with band energies (8 atoms, 4×4×4 k-mesh, with a search for the band edges over many further k-points): 11 s on 16 vCPUs (Intel Xeon).", "Together these used 4.8 vCPU-minutes.", "Of these, the runs added for a study of the band edges with spin–orbit coupling (methods run: r²SCAN+SOC) used 2.9 vCPU-minutes.", "A calculation may also rest on runs that weren't added for it."]}}